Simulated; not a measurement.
{"formula": "HfCoRhIn", "space_group": "F-43m", "property": "relaxed structure and formation energy", "method": {"name": "r²SCAN", "program": "dft", "known_error": "On magnetic metals in our tests, it missed measured formation enthalpies by 0.08 eV per atom and volumes by 2% on average. Its competing phases and elements may have used any of our builds. Put on one zero, their energies agreed within 0.13 meV per atom in nine of ten, but about one magnetic run in fifty ended in another state."}, "notes": ["A learned potential took the relaxation's first steps, and DFT finished it. No distortion of lower symmetry was looked for, except any that an order of spins or orbitals brings, so the crystal may be unstable against one.", "The values with spin–orbit coupling rest on a further run, with no atom moved and the spins started along c. All the others leave it out.", "The hull is built from a list of measured and predicted phases of these elements, in the same method. Most of those were relaxed by a learned potential and then loosely by DFT, which in a few left the potential's cell as it was.", "In our tests the cohesive energies of 22 transition metals missed by 0.4 eV per atom on average, and a compound carries its elements' errors in proportion.", "The states at the Fermi level are averaged over about 0.1 eV.", "Our list of phases has no other structure of this formula, so none was compared.", "r²SCAN puts the magnetic metals Cr, Fe and Co too low in energy beside many of their compounds, so one that has been made can seem unstable, most of all where that element is among its competing phases. In our tests, the formation energies of CoSb, Co₂P, Zr₂Co, HfCo₂, FeGe, FeSi and Cr₃Si lay about 0.1 to 0.2 eV per atom above measured ones, but those of Pt's alloys with Cr or Fe (CrPt₃, FePt, FePt₃ and Fe₃Pt) lay about as far below.", "r²SCAN can give a metal moments that are too large, or that the real one lacks, and can choose the wrong order."], "structure": {"cell": {"a": 6.36}, "sites": [["Hf", "4a", 0, 0, 0], ["Co", "4c", 0.25, 0.25, 0.25], ["Rh", "4d", 0.75, 0.75, 0.75], ["In", "4b", 0.5, 0.5, 0.5]], "relaxed_in": "r²SCAN", "before_relaxation": {"source": "a calculated one from the Alexandria database", "space_group": "F-43m", "cell": {"a": 6.382}, "sites": [["Hf", "4a", 0, 0, 0], ["Co", "4c", 0.25, 0.25, 0.25], ["Rh", "4d", 0.75, 0.75, 0.75], ["In", "4b", 0.5, 0.5, 0.5]]}}, "values": {"formation_energy_eV_per_atom": -0.587, "energy_above_hull_meV_per_atom": 0, "cohesive_energy_eV_per_atom": 5.32, "band_gap_eV": 0.0, "states_at_fermi_level_per_eV_per_atom": 0.29, "unenhanced_sommerfeld_coefficient_mJ_per_K2_per_mol_of_atoms": 0.69, "density_g_per_cm3": 11.75, "volume_Å3_per_atom": 16.08, "magnetic_order": "antiferromagnetic", "kind_of_order_is_decided_in_this_method": true, "net_moment_μB_per_formula_unit": 0.0, "formation_energy_with_spin_orbit_eV_per_atom": -0.591, "band_gap_with_spin_orbit_eV": 0.0, "states_at_fermi_level_with_spin_orbit_per_eV_per_atom": 0.29, "dimensions_of_bonding": 3, "is_polar": false, "nearest_neighbours_Å": {"Co–In": 2.75, "Hf–Co": 2.75, "Hf–Rh": 2.75}, "neighbours": {"Hf": "4 Co at 2.75 Å, 4 Rh at 2.75 Å and 6 In at 3.18 Å", "Co": "4 In at 2.75 Å, 4 Hf at 2.75 Å and 6 Rh at 3.18 Å", "Rh": "4 Hf at 2.75 Å, 4 In at 2.75 Å and 6 Co at 3.18 Å", "In": "4 Co at 2.75 Å, 4 Rh at 2.75 Å and 6 Hf at 3.18 Å"}, "lowest_mixture_of_other_formulas": [{"formula": "Co2HfIn", "space_group": "Fm-3m", "share_of_atoms": 0.5, "formation_energy_eV_per_atom": -0.302, "structure_is_from": "the Materials Project"}, {"formula": "Rh2HfIn", "space_group": "I4/mmm", "share_of_atoms": 0.5, "formation_energy_eV_per_atom": -0.871, "structure_is_from": "OQMD"}], "energy_above_that_mixture_meV_per_atom": -1}, "notes_on_the_results": {"notes": ["The formation energy is relative to hcp Hf, ferromagnetic fcc Co (lower in r²SCAN than its usual form), fcc Rh and tetragonal In.", "Its electrons could fill whole bands, but these overlap the next by at least 1.35 eV."]}, "run_times": {"relaxation_and_ground_state": ["The learned potential PET-OMat, first guess at the structure, which DFT may not use (4 atoms): 9 s on 4 vCPUs (AMD EPYC).", "r²SCAN single point, 7 runs: from 6 s (4 atoms, 9×9×9 k-mesh, light settings) to 54 s (8 atoms, 640 k-points, spin-polarised) on 4 vCPUs, summing to 2.3 min.", "r²SCAN single point (16 atoms, 216 k-points, spin-polarised, light settings): 18 s on 16 vCPUs (AMD EPYC).", "r²SCAN relaxation (4 atoms, 9×9×9 k-mesh, spin-polarised, 4 steps): 14 s on 4 vCPUs (Intel Xeon).", "r²SCAN relaxation (4 atoms, 15×15×15 k-mesh, spin-polarised, 4 steps): 15 s on 16 vCPUs (AMD EPYC).", "r²SCAN single point with band energies (8 atoms, 640 k-points, bands at 186 k-points, spin-polarised): 28 s on 16 vCPUs (AMD EPYC).", "r²SCAN single point with density of states (8 atoms, 245 k-points, 1,960-point k-mesh for the density of states, spin-polarised): 20 s on 16 vCPUs (AMD EPYC).", "r²SCAN+SOC single point with density of states (8 atoms, 245 k-points, 1,960-point k-mesh for the density of states): 39 s on 16 vCPUs (AMD EPYC).", "Together these used 43 vCPU-minutes."]}}